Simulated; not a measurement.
{"formula": "C24H16Mo3N4O9", "space_group": "C2", "property": "effective masses", "method": {"name": "r²SCAN+rVV10 without spin–orbit coupling or phonons, as the bare bands' conductivity masses, averaged over each edge's carriers at 300 K", "program": "The DFT code and BoltzTraP2 26.3.1"}, "notes": ["A carrier's mass is the harmonic mean over directions.", "The distance to the next band is the least at one k-point, among the states within 0.1 eV of the edge.", "A density-of-states mass gives the effective density of states at 300 K, and can lie under the conductivity mass where a band isn't parabolic.", "Coordinates of k are in the reciprocal axes of the conventional cell.", "The remaining notes are on the crystal's structure and ground state.", "The gap in r²SCAN+rVV10 is typically 20 to 30% too narrow, by our tests."], "caution": "Some of these results are doubtful; see the notes after them.", "values": {"electron_mass_mₑ": 26, "electron_masses_by_direction_mₑ": {"at 13° from c": 17, "along b": 32, "at 13° from the normal to the bc plane": 39}, "electron_density_of_states_mass_mₑ": 11, "effective_density_of_conduction_states_at_300_K_per_cm3": 9.2e+20, "conduction_bottom_at": "zone-boundary point k = (0, 0, 0.5)", "distance_to_the_next_conduction_band_eV": 0.02, "hole_mass_mₑ": 5.0, "hole_masses_by_direction_mₑ": {"at 15° from the normal to the ab plane": 2.2, "along b": 7.9, "at 15° from a": 47}, "hole_density_of_states_mass_mₑ": 5.6, "effective_density_of_valence_states_at_300_K_per_cm3": 3.4e+20, "valence_top_at": "zone-boundary point k = (1, 0, 0)", "distance_to_the_next_valence_band_eV": 0.16}, "structure": {"cell": {"a": 14.959, "b": 9.612, "c": 10.152, "beta": 118.85}, "sites": [["N", "4c", 0.0271, 0, 0.3574], ["N", "4c", 0.155, 0.8698, 0.763], ["H", "4c", 0.0472, 0.4016, 0.3564], ["H", "4c", 0.0916, 0.5751, 0.0828], ["H", "4c", 0.0947, 0.3122, 0.0907], ["H", "4c", 0.1429, 0.416, 0.7672], ["H", "4c", 0.1834, -0.0059, 0.4609], ["H", "4c", 0.2045, 0.25, 0.4699], ["H", "4c", 0.1911, 0.7968, 0.1355], ["H", "4c", 0.2409, 0.6907, 0.8135], ["Mo", "2a", 0, 0.9505, 0], ["Mo", "4c", 0.0027, 0.7585, 0.3167], ["C", "4c", 0.0423, 0.289, 0.3577], ["C", "4c", 0.0546, 0.2262, 0.7045], ["C", "4c", 0.0582, 0.0795, 0.7022], ["C", "4c", 0.1174, 0.0621, 0.4161], ["C", "4c", 0.1283, 0.2068, 0.4189], ["C", "4c", 0.1475, 0.3036, 0.7658], ["C", "4c", 0.1546, 0.0104, 0.7634], ["C", "4c", 0.1623, 0.5167, 0.1262], ["C", "4c", 0.1634, 0.3737, 0.1298], ["C", "4c", 0.2388, 0.2375, 0.8199], ["C", "4c", 0.2433, 0.8033, 0.8147], ["C", "4c", 0.2451, 0.0897, 0.8201], ["O", "2b", 0, 0.7592, 0.5], ["O", "4c", 0.0303, 0.836, 0.8842], ["O", "4c", 0.0556, 0.6031, 0.7575], ["O", "4c", 0.1032, 0.0541, 0.1076], ["O", "4c", 0.1304, 0.7377, 0.3786]], "relaxed_in": "r²SCAN+rVV10", "starting_structure": "a measured one from the Crystallography Open Database"}, "ground_state": {"method": "r²SCAN+rVV10", "program": "dft", "energy_above_hull_meV_per_atom": 193, "magnetic_order": "none"}, "notes_on_the_results": {"on_the_method": {"known_error": "We have no test on bands as narrow as its electrons' and holes', whose masses depend strongly on the functional, and whose real carriers often hop as small polarons."}}, "run_times": {"this_property": ["r²SCAN+rVV10 single point with band energies, 5 runs (56 atoms, 18 k-points): from 32 s (bands at 28 k-points) to 2.7 min (bands at 320 k-points) on 16 vCPUs (AMD EPYC), summing to 8.5 min.", "BoltzTraP2, band interpolation and Boltzmann transport (56 atoms, 6 bands, 318 irreducible k-points): 4 s on 4 vCPUs (AMD EPYC).", "Together these used 2.3 vCPU-hours."]}}